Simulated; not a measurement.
{"series": "on α-cristobalite SiO₂(101) with 4.9 single silanols per nm²: HY replaces a surface OH with Y, releasing H₂O", "what_changes": "the molecule HY", "about": "These values are gathered from the members' own records, and the series may have further members that aren't given here. A pair of members is compared in the methods that have both. The methods disagree on it if two put it in opposite orders, each by more than any stated margin, and it's otherwise too close to tell if one is within that margin. Signs are counted likewise. A percentage is null where the mean size is within the margin. Agreement between methods doesn't show that they're right.", "quantities": [{"quantity": "the barrier from the lowest earlier minimum on the surface to the saddle, in eV", "methods_and_checks": ["Plane-wave PAW DFT on slabs in VASP 6.6.1, with no zero-point terms. A learned potential proposed the structures, r²SCAN+rVV10 converged them, and any other method is a single point on those. This sort of step hasn't been checked against measurements. Where 17 of our saddles' energies from the gas were set against experiments, mostly for small molecules on silicon and metals, r²SCAN+rVV10 was off by 0.38 eV on average (70% of their mean size), and too low in 16. On the same structures the error was 0.30 eV (55%) in rev-vdW-DF2, 0.28 eV (51%) in RPBE. These checks, and any counts of repeated searches, are from calculations in our DFT code, another code. On our DFT code's structures for 81 cases, VASP's barriers and energies differed from that code's by a mean 0.016 eV in r²SCAN+rVV10 (1.4% of their mean size), by 0.009 eV or less in HSE06-D3(BJ) and RPBE (under 1%), and by 0.031 eV in rev-vdW-DF2 (3%). In the 38 quickest of 64 cases that were repeated whole, r²SCAN+rVV10's values differed by a median 0.013 eV (1%). But three of those searches ended with another path or site, and had values up to fourfold, or 1.5 eV, apart. RPBE has no dispersion term, so can put a state that dispersion binds, as it does a large adsorbed molecule, far too high. The methods' agreement is therefore also counted without it. A value “on a cluster” is a hybrid's on the slab, corrected to the named method on a cluster that is cut from it, and so isn't independent of that hybrid's."], "members": [{"member": "AcOH", "r²SCAN+rVV10": 1.19, "CCSD(T) on a cluster": 1.25, "HSE06-D3(BJ)": 1.27, "rev-vdW-DF2": 1.24, "RPBE": 1.48, "ωB97M-V on a cluster": 1.19}, {"member": "EtOH", "r²SCAN+rVV10": 1.46, "CCSD(T) on a cluster": 1.61, "HSE06-D3(BJ)": 1.51, "rev-vdW-DF2": 1.4, "RPBE": 1.84, "ωB97M-V on a cluster": 1.52}, {"member": "HCOOH", "note": "Only a part of the step has a saddle."}, {"member": "H₂S", "r²SCAN+rVV10": 1.49, "CCSD(T) on a cluster": 1.73, "HSE06-D3(BJ)": 1.49, "rev-vdW-DF2": 1.41, "RPBE": 1.66, "ωB97M-V on a cluster": 1.6}, {"member": "MeOH", "r²SCAN+rVV10": 1.5, "CCSD(T) on a cluster": 1.69, "HSE06-D3(BJ)": 1.57, "rev-vdW-DF2": 1.43, "RPBE": 1.8, "ωB97M-V on a cluster": 1.59}, {"member": "NH₃", "note": "Its own record lists a doubt.", "r²SCAN+rVV10": 1.7, "CCSD(T) on a cluster": 1.9, "HSE06-D3(BJ)": 1.76, "rev-vdW-DF2": 1.65, "RPBE": 2.09, "ωB97M-V on a cluster": 1.8}, {"member": "phenol", "r²SCAN+rVV10": 1.51, "HSE06-D3(BJ)": 1.62, "rev-vdW-DF2": 1.44, "RPBE": 1.9, "ωB97M-V on a cluster": 1.64}, {"member": "tBuOH", "r²SCAN+rVV10": 1.54, "CCSD(T) on a cluster": 1.7, "HSE06-D3(BJ)": 1.6, "rev-vdW-DF2": 1.47, "RPBE": 1.99, "ωB97M-V on a cluster": 1.6}], "agreement": {"margin": 0.03, "all methods but CCSD(T) on a cluster and RPBE and ωB97M-V on a cluster": {"on_each_member's_sign": {"agree": 7, "disagree": 0}, "on_each_pair's_order": {"agree": 14, "disagree": 0, "too_close_to_tell": 7}}, "all methods": {"on_each_member's_sign": {"agree": 7, "disagree": 0}, "on_each_pair's_order": {"agree": 13, "disagree": 4, "too_close_to_tell": 4}}, "HSE06-D3(BJ) against r²SCAN+rVV10": {"on_each_member's_sign": {"agree": 7, "disagree": 0}, "on_each_pair's_order": {"agree": 15, "disagree": 0, "too_close_to_tell": 6}, "mean_difference": 0.0614, "mean_absolute_difference_as_percent_of_the_mean_size": 4.1, "mean_absolute_difference_in_changes_between_members_as_percent_of_their_mean_size": 23.4}, "rev-vdW-DF2 against r²SCAN+rVV10": {"on_each_member's_sign": {"agree": 7, "disagree": 0}, "on_each_pair's_order": {"agree": 15, "disagree": 0, "too_close_to_tell": 6}, "mean_difference": -0.05, "mean_absolute_difference_as_percent_of_the_mean_size": 4.3, "mean_absolute_difference_in_changes_between_members_as_percent_of_their_mean_size": 25.7}, "RPBE against r²SCAN+rVV10": {"on_each_member's_sign": {"agree": 7, "disagree": 0}, "on_each_pair's_order": {"agree": 15, "disagree": 1, "too_close_to_tell": 5}, "mean_difference": 0.339, "mean_absolute_difference_as_percent_of_the_mean_size": 22.8, "mean_absolute_difference_in_changes_between_members_as_percent_of_their_mean_size": 66.1}, "ωB97M-V on a cluster against r²SCAN+rVV10": {"on_each_member's_sign": {"agree": 7, "disagree": 0}, "on_each_pair's_order": {"agree": 14, "disagree": 0, "too_close_to_tell": 7}, "mean_difference": 0.0786, "mean_absolute_difference_as_percent_of_the_mean_size": 5.3, "mean_absolute_difference_in_changes_between_members_as_percent_of_their_mean_size": 31.0}, "CCSD(T) on a cluster against r²SCAN+rVV10": {"on_each_member's_sign": {"agree": 6, "disagree": 0}, "on_each_pair's_order": {"agree": 11, "disagree": 0, "too_close_to_tell": 4}, "mean_difference": 0.167, "mean_absolute_difference_as_percent_of_the_mean_size": 11.3, "mean_absolute_difference_in_changes_between_members_as_percent_of_their_mean_size": 38.6}}}, {"quantity": "the largest rise on the whole way from the reactants to the products, any desorption included, in eV", "methods_and_checks": ["Plane-wave PAW DFT on slabs in VASP 6.6.1, with no zero-point terms. A learned potential proposed the structures, r²SCAN+rVV10 converged them, and any other method is a single point on those. This sort of step hasn't been checked against measurements. Where 17 of our saddles' energies from the gas were set against experiments, mostly for small molecules on silicon and metals, r²SCAN+rVV10 was off by 0.38 eV on average (70% of their mean size), and too low in 16. On the same structures the error was 0.30 eV (55%) in rev-vdW-DF2, 0.28 eV (51%) in RPBE. These checks, and any counts of repeated searches, are from calculations in our DFT code, another code. On our DFT code's structures for 81 cases, VASP's barriers and energies differed from that code's by a mean 0.016 eV in r²SCAN+rVV10 (1.4% of their mean size), by 0.009 eV or less in HSE06-D3(BJ) and RPBE (under 1%), and by 0.031 eV in rev-vdW-DF2 (3%). In the 38 quickest of 64 cases that were repeated whole, r²SCAN+rVV10's values differed by a median 0.013 eV (1%). But three of those searches ended with another path or site, and had values up to fourfold, or 1.5 eV, apart. RPBE has no dispersion term, so can put a state that dispersion binds, as it does a large adsorbed molecule, far too high. The methods' agreement is therefore also counted without it. A value “on a cluster” is a hybrid's on the slab, corrected to the named method on a cluster that is cut from it, and so isn't independent of that hybrid's."], "members": [{"member": "AcOH", "r²SCAN+rVV10": 1.19, "CCSD(T) on a cluster": 1.25, "HSE06-D3(BJ)": 1.27, "rev-vdW-DF2": 1.24, "RPBE": 1.48, "ωB97M-V on a cluster": 1.19}, {"member": "EtOH", "r²SCAN+rVV10": 1.46, "CCSD(T) on a cluster": 1.61, "HSE06-D3(BJ)": 1.51, "rev-vdW-DF2": 1.4, "RPBE": 1.84, "ωB97M-V on a cluster": 1.52}, {"member": "HCOOH", "note": "Its own record lists a doubt. One of its bonds parts where no saddle was located, so its value may be too low.", "r²SCAN+rVV10": 1.11, "CCSD(T) on a cluster": 1.17, "HSE06-D3(BJ)": 1.19, "rev-vdW-DF2": 1.18, "RPBE": 1.49, "ωB97M-V on a cluster": 1.11}, {"member": "H₂S", "r²SCAN+rVV10": 1.49, "CCSD(T) on a cluster": 1.73, "HSE06-D3(BJ)": 1.49, "rev-vdW-DF2": 1.41, "RPBE": 1.66, "ωB97M-V on a cluster": 1.6}, {"member": "MeOH", "r²SCAN+rVV10": 1.5, "CCSD(T) on a cluster": 1.69, "HSE06-D3(BJ)": 1.57, "rev-vdW-DF2": 1.43, "RPBE": 1.8, "ωB97M-V on a cluster": 1.59}, {"member": "NH₃", "note": "Its own record lists a doubt.", "r²SCAN+rVV10": 1.7, "CCSD(T) on a cluster": 1.9, "HSE06-D3(BJ)": 1.76, "rev-vdW-DF2": 1.65, "RPBE": 2.09, "ωB97M-V on a cluster": 1.8}, {"member": "phenol", "r²SCAN+rVV10": 1.51, "HSE06-D3(BJ)": 1.62, "rev-vdW-DF2": 1.44, "RPBE": 1.9, "ωB97M-V on a cluster": 1.64}, {"member": "tBuOH", "r²SCAN+rVV10": 1.54, "CCSD(T) on a cluster": 1.7, "HSE06-D3(BJ)": 1.6, "rev-vdW-DF2": 1.47, "RPBE": 1.99, "ωB97M-V on a cluster": 1.6}], "agreement": {"margin": 0.03, "all methods but CCSD(T) on a cluster and RPBE and ωB97M-V on a cluster": {"on_each_member's_sign": {"agree": 8, "disagree": 0}, "on_each_pair's_order": {"agree": 21, "disagree": 0, "too_close_to_tell": 7}}, "all methods": {"on_each_member's_sign": {"agree": 8, "disagree": 0}, "on_each_pair's_order": {"agree": 19, "disagree": 4, "too_close_to_tell": 5}}, "HSE06-D3(BJ) against r²SCAN+rVV10": {"on_each_member's_sign": {"agree": 8, "disagree": 0}, "on_each_pair's_order": {"agree": 22, "disagree": 0, "too_close_to_tell": 6}, "mean_difference": 0.0638, "mean_absolute_difference_as_percent_of_the_mean_size": 4.4, "mean_absolute_difference_in_changes_between_members_as_percent_of_their_mean_size": 16.4}, "rev-vdW-DF2 against r²SCAN+rVV10": {"on_each_member's_sign": {"agree": 8, "disagree": 0}, "on_each_pair's_order": {"agree": 22, "disagree": 0, "too_close_to_tell": 6}, "mean_difference": -0.035, "mean_absolute_difference_as_percent_of_the_mean_size": 4.5, "mean_absolute_difference_in_changes_between_members_as_percent_of_their_mean_size": 28.5}, "RPBE against r²SCAN+rVV10": {"on_each_member's_sign": {"agree": 8, "disagree": 0}, "on_each_pair's_order": {"agree": 21, "disagree": 1, "too_close_to_tell": 6}, "mean_difference": 0.344, "mean_absolute_difference_as_percent_of_the_mean_size": 23.9, "mean_absolute_difference_in_changes_between_members_as_percent_of_their_mean_size": 45.2}, "ωB97M-V on a cluster against r²SCAN+rVV10": {"on_each_member's_sign": {"agree": 8, "disagree": 0}, "on_each_pair's_order": {"agree": 21, "disagree": 0, "too_close_to_tell": 7}, "mean_difference": 0.0688, "mean_absolute_difference_as_percent_of_the_mean_size": 4.8, "mean_absolute_difference_in_changes_between_members_as_percent_of_their_mean_size": 26.7}, "CCSD(T) on a cluster against r²SCAN+rVV10": {"on_each_member's_sign": {"agree": 7, "disagree": 0}, "on_each_pair's_order": {"agree": 17, "disagree": 0, "too_close_to_tell": 4}, "mean_difference": 0.151, "mean_absolute_difference_as_percent_of_the_mean_size": 10.6, "mean_absolute_difference_in_changes_between_members_as_percent_of_their_mean_size": 34.3}}}, {"quantity": "the saddle's energy from the gas, in eV", "methods_and_checks": ["Plane-wave PAW DFT on slabs in VASP 6.6.1, with no zero-point terms. A learned potential proposed the structures, r²SCAN+rVV10 converged them, and any other method is a single point on those. This sort of step hasn't been checked against measurements. Where 17 of our saddles' energies from the gas were set against experiments, mostly for small molecules on silicon and metals, r²SCAN+rVV10 was off by 0.38 eV on average (70% of their mean size), and too low in 16. On the same structures the error was 0.30 eV (55%) in rev-vdW-DF2, 0.28 eV (51%) in RPBE. These checks, and any counts of repeated searches, are from calculations in our DFT code, another code. On our DFT code's structures for 81 cases, VASP's barriers and energies differed from that code's by a mean 0.016 eV in r²SCAN+rVV10 (1.4% of their mean size), by 0.009 eV or less in HSE06-D3(BJ) and RPBE (under 1%), and by 0.031 eV in rev-vdW-DF2 (3%). In the 38 quickest of 64 cases that were repeated whole, r²SCAN+rVV10's values differed by a median 0.013 eV (1%). But three of those searches ended with another path or site, and had values up to fourfold, or 1.5 eV, apart. RPBE has no dispersion term, so can put a state that dispersion binds, as it does a large adsorbed molecule, far too high. The methods' agreement is therefore also counted without it. A value “on a cluster” is a hybrid's on the slab, corrected to the named method on a cluster that is cut from it, and so isn't independent of that hybrid's."], "members": [{"member": "AcOH", "r²SCAN+rVV10": 0.21, "CCSD(T) on a cluster": 0.31, "HSE06-D3(BJ)": 0.32, "rev-vdW-DF2": 0.33, "RPBE": 1.18, "ωB97M-V on a cluster": 0.25}, {"member": "EtOH", "r²SCAN+rVV10": 0.58, "CCSD(T) on a cluster": 0.77, "HSE06-D3(BJ)": 0.67, "rev-vdW-DF2": 0.57, "RPBE": 1.47, "ωB97M-V on a cluster": 0.68}, {"member": "HCOOH", "note": "Only a part of the step has a saddle."}, {"member": "H₂S", "r²SCAN+rVV10": 1.11, "CCSD(T) on a cluster": 1.35, "HSE06-D3(BJ)": 1.07, "rev-vdW-DF2": 1.05, "RPBE": 1.54, "ωB97M-V on a cluster": 1.21}, {"member": "MeOH", "r²SCAN+rVV10": 0.67, "CCSD(T) on a cluster": 0.89, "HSE06-D3(BJ)": 0.77, "rev-vdW-DF2": 0.65, "RPBE": 1.39, "ωB97M-V on a cluster": 0.79}, {"member": "NH₃", "note": "Its own record lists a doubt.", "r²SCAN+rVV10": 0.97, "CCSD(T) on a cluster": 1.2, "HSE06-D3(BJ)": 1.05, "rev-vdW-DF2": 0.95, "RPBE": 1.66, "ωB97M-V on a cluster": 1.1}, {"member": "phenol", "r²SCAN+rVV10": 0.56, "HSE06-D3(BJ)": 0.61, "rev-vdW-DF2": 0.56, "RPBE": 1.68, "ωB97M-V on a cluster": 0.64}, {"member": "tBuOH", "r²SCAN+rVV10": 0.57, "CCSD(T) on a cluster": 0.76, "HSE06-D3(BJ)": 0.66, "rev-vdW-DF2": 0.57, "RPBE": 1.65, "ωB97M-V on a cluster": 0.66}], "agreement": {"margin": 0.03, "all methods but CCSD(T) on a cluster and RPBE and ωB97M-V on a cluster": {"on_each_member's_sign": {"agree": 7, "disagree": 0}, "on_each_pair's_order": {"agree": 17, "disagree": 0, "too_close_to_tell": 4}}, "all methods": {"on_each_member's_sign": {"agree": 7, "disagree": 0}, "on_each_pair's_order": {"agree": 10, "disagree": 7, "too_close_to_tell": 4}}, "HSE06-D3(BJ) against r²SCAN+rVV10": {"on_each_member's_sign": {"agree": 7, "disagree": 0}, "on_each_pair's_order": {"agree": 17, "disagree": 0, "too_close_to_tell": 4}, "mean_difference": 0.0686, "mean_absolute_difference_as_percent_of_the_mean_size": 12.0, "mean_absolute_difference_in_changes_between_members_as_percent_of_their_mean_size": 15.5}, "rev-vdW-DF2 against r²SCAN+rVV10": {"on_each_member's_sign": {"agree": 7, "disagree": 0}, "on_each_pair's_order": {"agree": 18, "disagree": 0, "too_close_to_tell": 3}, "mean_difference": 0.00143, "mean_absolute_difference_as_percent_of_the_mean_size": 4.9, "mean_absolute_difference_in_changes_between_members_as_percent_of_their_mean_size": 16.6}, "RPBE against r²SCAN+rVV10": {"on_each_member's_sign": {"agree": 7, "disagree": 0}, "on_each_pair's_order": {"agree": 10, "disagree": 6, "too_close_to_tell": 5}, "mean_difference": 0.843, "mean_absolute_difference_as_percent_of_the_mean_size": 126.3, "mean_absolute_difference_in_changes_between_members_as_percent_of_their_mean_size": 85.6}, "ωB97M-V on a cluster against r²SCAN+rVV10": {"on_each_member's_sign": {"agree": 7, "disagree": 0}, "on_each_pair's_order": {"agree": 18, "disagree": 0, "too_close_to_tell": 3}, "mean_difference": 0.0943, "mean_absolute_difference_as_percent_of_the_mean_size": 14.1, "mean_absolute_difference_in_changes_between_members_as_percent_of_their_mean_size": 9.9}, "CCSD(T) on a cluster against r²SCAN+rVV10": {"on_each_member's_sign": {"agree": 6, "disagree": 0}, "on_each_pair's_order": {"agree": 14, "disagree": 0, "too_close_to_tell": 1}, "mean_difference": 0.195, "mean_absolute_difference_as_percent_of_the_mean_size": 28.5, "mean_absolute_difference_in_changes_between_members_as_percent_of_their_mean_size": 14.7}}}, {"quantity": "the adsorption energy, in eV", "methods_and_checks": ["Plane-wave PAW DFT on slabs in VASP 6.6.1, with no zero-point terms. A learned potential proposed the structures, r²SCAN+rVV10 converged them, and any other method is a single point on those. This sort of step hasn't been checked against measurements. Where 17 of our saddles' energies from the gas were set against experiments, mostly for small molecules on silicon and metals, r²SCAN+rVV10 was off by 0.38 eV on average (70% of their mean size), and too low in 16. On the same structures the error was 0.30 eV (55%) in rev-vdW-DF2, 0.28 eV (51%) in RPBE. These checks, and any counts of repeated searches, are from calculations in our DFT code, another code. On our DFT code's structures for 81 cases, VASP's barriers and energies differed from that code's by a mean 0.016 eV in r²SCAN+rVV10 (1.4% of their mean size), by 0.009 eV or less in HSE06-D3(BJ) and RPBE (under 1%), and by 0.031 eV in rev-vdW-DF2 (3%). In the 38 quickest of 64 cases that were repeated whole, r²SCAN+rVV10's values differed by a median 0.013 eV (1%). But three of those searches ended with another path or site, and had values up to fourfold, or 1.5 eV, apart. RPBE has no dispersion term, so can put a state that dispersion binds, as it does a large adsorbed molecule, far too high. The methods' agreement is therefore also counted without it. A value “on a cluster” is a hybrid's on the slab, corrected to the named method on a cluster that is cut from it, and so isn't independent of that hybrid's."], "members": [{"member": "AcOH", "r²SCAN+rVV10": -0.98, "CCSD(T) on a cluster": -0.94, "HSE06-D3(BJ)": -0.95, "rev-vdW-DF2": -0.91, "RPBE": -0.3, "ωB97M-V on a cluster": -0.94}, {"member": "EtOH", "r²SCAN+rVV10": -0.89, "CCSD(T) on a cluster": -0.84, "HSE06-D3(BJ)": -0.84, "rev-vdW-DF2": -0.83, "RPBE": -0.37, "ωB97M-V on a cluster": -0.84}, {"member": "HCOOH", "note": "Its own record lists a doubt.", "r²SCAN+rVV10": -0.87, "CCSD(T) on a cluster": -0.85, "HSE06-D3(BJ)": -0.85, "rev-vdW-DF2": -0.81, "RPBE": -0.36, "ωB97M-V on a cluster": -0.85}, {"member": "H₂S", "r²SCAN+rVV10": -0.38, "CCSD(T) on a cluster": -0.38, "HSE06-D3(BJ)": -0.42, "rev-vdW-DF2": -0.36, "RPBE": -0.12, "ωB97M-V on a cluster": -0.39}, {"member": "MeOH", "r²SCAN+rVV10": -0.83, "CCSD(T) on a cluster": -0.8, "HSE06-D3(BJ)": -0.8, "rev-vdW-DF2": -0.78, "RPBE": -0.41, "ωB97M-V on a cluster": -0.8}, {"member": "NH₃", "note": "Its own record lists a doubt.", "r²SCAN+rVV10": -0.73, "CCSD(T) on a cluster": -0.7, "HSE06-D3(BJ)": -0.71, "rev-vdW-DF2": -0.7, "RPBE": -0.43, "ωB97M-V on a cluster": -0.7}, {"member": "phenol", "r²SCAN+rVV10": -0.96, "HSE06-D3(BJ)": -1.01, "rev-vdW-DF2": -0.88, "RPBE": -0.22, "ωB97M-V on a cluster": -1.01}, {"member": "tBuOH", "r²SCAN+rVV10": -0.97, "CCSD(T) on a cluster": -0.94, "HSE06-D3(BJ)": -0.94, "rev-vdW-DF2": -0.9, "RPBE": -0.34, "ωB97M-V on a cluster": -0.94}], "agreement": {"margin": 0.03, "all methods but CCSD(T) on a cluster and RPBE and ωB97M-V on a cluster": {"on_each_member's_sign": {"agree": 8, "disagree": 0}, "on_each_pair's_order": {"agree": 23, "disagree": 0, "too_close_to_tell": 5}}, "all methods": {"on_each_member's_sign": {"agree": 8, "disagree": 0}, "on_each_pair's_order": {"agree": 7, "disagree": 16, "too_close_to_tell": 5}}, "HSE06-D3(BJ) against r²SCAN+rVV10": {"on_each_member's_sign": {"agree": 8, "disagree": 0}, "on_each_pair's_order": {"agree": 24, "disagree": 0, "too_close_to_tell": 4}, "mean_difference": 0.0113, "mean_absolute_difference_as_percent_of_the_mean_size": 4.1, "mean_absolute_difference_in_changes_between_members_as_percent_of_their_mean_size": 18.8}, "rev-vdW-DF2 against r²SCAN+rVV10": {"on_each_member's_sign": {"agree": 8, "disagree": 0}, "on_each_pair's_order": {"agree": 23, "disagree": 0, "too_close_to_tell": 5}, "mean_difference": 0.055, "mean_absolute_difference_as_percent_of_the_mean_size": 6.7, "mean_absolute_difference_in_changes_between_members_as_percent_of_their_mean_size": 11.7}, "RPBE against r²SCAN+rVV10": {"on_each_member's_sign": {"agree": 8, "disagree": 0}, "on_each_pair's_order": {"agree": 7, "disagree": 14, "too_close_to_tell": 7}, "mean_difference": 0.507, "mean_absolute_difference_as_percent_of_the_mean_size": 61.4, "mean_absolute_difference_in_changes_between_members_as_percent_of_their_mean_size": 101.5}, "ωB97M-V on a cluster against r²SCAN+rVV10": {"on_each_member's_sign": {"agree": 8, "disagree": 0}, "on_each_pair's_order": {"agree": 24, "disagree": 0, "too_close_to_tell": 4}, "mean_difference": 0.0175, "mean_absolute_difference_as_percent_of_the_mean_size": 3.9, "mean_absolute_difference_in_changes_between_members_as_percent_of_their_mean_size": 16.9}, "CCSD(T) on a cluster against r²SCAN+rVV10": {"on_each_member's_sign": {"agree": 7, "disagree": 0}, "on_each_pair's_order": {"agree": 19, "disagree": 0, "too_close_to_tell": 2}, "mean_difference": 0.0286, "mean_absolute_difference_as_percent_of_the_mean_size": 3.5, "mean_absolute_difference_in_changes_between_members_as_percent_of_their_mean_size": 8.1}}}, {"quantity": "the reaction energy, in eV", "methods_and_checks": ["Plane-wave PAW DFT on slabs in VASP 6.6.1, with no zero-point terms. A learned potential proposed the structures, r²SCAN+rVV10 converged them, and any other method is a single point on those. This sort of step hasn't been checked against measurements. Where 17 of our saddles' energies from the gas were set against experiments, mostly for small molecules on silicon and metals, r²SCAN+rVV10 was off by 0.38 eV on average (70% of their mean size), and too low in 16. On the same structures the error was 0.30 eV (55%) in rev-vdW-DF2, 0.28 eV (51%) in RPBE. These checks, and any counts of repeated searches, are from calculations in our DFT code, another code. On our DFT code's structures for 81 cases, VASP's barriers and energies differed from that code's by a mean 0.016 eV in r²SCAN+rVV10 (1.4% of their mean size), by 0.009 eV or less in HSE06-D3(BJ) and RPBE (under 1%), and by 0.031 eV in rev-vdW-DF2 (3%). In the 38 quickest of 64 cases that were repeated whole, r²SCAN+rVV10's values differed by a median 0.013 eV (1%). But three of those searches ended with another path or site, and had values up to fourfold, or 1.5 eV, apart. RPBE has no dispersion term, so can put a state that dispersion binds, as it does a large adsorbed molecule, far too high. The methods' agreement is therefore also counted without it. A value “on a cluster” is a hybrid's on the slab, corrected to the named method on a cluster that is cut from it, and so isn't independent of that hybrid's."], "members": [{"member": "AcOH", "r²SCAN+rVV10": -0.01, "CCSD(T) on a cluster": -0.08, "HSE06-D3(BJ)": -0.05, "rev-vdW-DF2": 0.02, "RPBE": 0.25, "ωB97M-V on a cluster": -0.05}, {"member": "EtOH", "r²SCAN+rVV10": -0.12, "HSE06-D3(BJ)": -0.16, "rev-vdW-DF2": -0.14, "RPBE": 0.06}, {"member": "HCOOH", "note": "Its own record lists a doubt.", "r²SCAN+rVV10": 0.11, "CCSD(T) on a cluster": 0.04, "HSE06-D3(BJ)": 0.07, "rev-vdW-DF2": 0.14, "RPBE": 0.26, "ωB97M-V on a cluster": 0.06}, {"member": "H₂S", "r²SCAN+rVV10": 0.48, "HSE06-D3(BJ)": 0.35, "rev-vdW-DF2": 0.41, "RPBE": 0.51}, {"member": "MeOH", "r²SCAN+rVV10": -0.04, "HSE06-D3(BJ)": -0.06, "rev-vdW-DF2": -0.06, "RPBE": 0.05}, {"member": "NH₃", "note": "Its own record lists a doubt.", "r²SCAN+rVV10": 0.41, "HSE06-D3(BJ)": 0.34, "rev-vdW-DF2": 0.35, "RPBE": 0.42}, {"member": "phenol", "r²SCAN+rVV10": -0.15, "HSE06-D3(BJ)": -0.23, "rev-vdW-DF2": -0.12, "RPBE": 0.3}, {"member": "tBuOH", "note": "In RPBE another of its products lies lower.", "r²SCAN+rVV10": -0.21, "HSE06-D3(BJ)": -0.25, "rev-vdW-DF2": -0.2, "RPBE": 0.33}], "agreement": {"margin": 0.03, "all methods but CCSD(T) on a cluster and RPBE and ωB97M-V on a cluster": {"on_each_member's_sign": {"agree": 7, "disagree": 0, "too_close_to_tell": 1}, "on_each_pair's_order": {"agree": 24, "disagree": 0, "too_close_to_tell": 4}}, "all methods": {"on_each_member's_sign": {"agree": 3, "disagree": 5}, "on_each_pair's_order": {"agree": 15, "disagree": 8, "too_close_to_tell": 5}}, "HSE06-D3(BJ) against r²SCAN+rVV10": {"on_each_member's_sign": {"agree": 7, "disagree": 0, "too_close_to_tell": 1}, "on_each_pair's_order": {"agree": 24, "disagree": 0, "too_close_to_tell": 4}, "mean_difference": -0.0575, "mean_absolute_difference_as_percent_of_the_mean_size": 30.1, "mean_absolute_difference_in_changes_between_members_as_percent_of_their_mean_size": 12.7}, "rev-vdW-DF2 against r²SCAN+rVV10": {"on_each_member's_sign": {"agree": 7, "disagree": 0, "too_close_to_tell": 1}, "on_each_pair's_order": {"agree": 26, "disagree": 0, "too_close_to_tell": 2}, "mean_difference": -0.00875, "mean_absolute_difference_as_percent_of_the_mean_size": 17.6, "mean_absolute_difference_in_changes_between_members_as_percent_of_their_mean_size": 15.9}, "RPBE against r²SCAN+rVV10": {"on_each_member's_sign": {"agree": 3, "disagree": 4, "too_close_to_tell": 1}, "on_each_pair's_order": {"agree": 16, "disagree": 7, "too_close_to_tell": 5}, "mean_difference": 0.214, "mean_absolute_difference_as_percent_of_the_mean_size": 111.8, "mean_absolute_difference_in_changes_between_members_as_percent_of_their_mean_size": 76.0}, "CCSD(T) on a cluster against r²SCAN+rVV10": {"on_each_member's_sign": {"agree": 1, "disagree": 0, "too_close_to_tell": 1}, "on_each_pair's_order": {"agree": 1, "disagree": 0}, "mean_difference": -0.07, "mean_absolute_difference_as_percent_of_the_mean_size": 116.7, "mean_absolute_difference_in_changes_between_members_as_percent_of_their_mean_size": 0.0}, "ωB97M-V on a cluster against r²SCAN+rVV10": {"on_each_member's_sign": {"agree": 1, "disagree": 0, "too_close_to_tell": 1}, "on_each_pair's_order": {"agree": 1, "disagree": 0}, "mean_difference": -0.045, "mean_absolute_difference_as_percent_of_the_mean_size": 75.0, "mean_absolute_difference_in_changes_between_members_as_percent_of_their_mean_size": 8.3}}}]}